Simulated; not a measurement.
{"formula": "CsLiSnO3", "space_group": "P2_1/m", "property": "effective masses", "method": {"name": "r²SCAN without spin–orbit coupling or phonons, as the bare bands' conductivity masses, averaged over each edge's carriers at 300 K", "program": "The DFT code and BoltzTraP2 26.3.1", "known_error": "We have no test on bands as narrow as its holes', whose masses depend strongly on the functional, and whose real carriers often hop as small polarons, while in our tests the electrons' masses of 12 semiconductors were 8% off HSE06's."}, "notes": ["A carrier's mass is the harmonic mean over directions.", "The distance to the next band is the least at one k-point, among the states within 0.1 eV of the edge.", "Coordinates of k are in the reciprocal axes of the conventional cell.", "The remaining notes are on the crystal's structure and ground state.", "The gap in r²SCAN is typically 20 to 30% too narrow, by our tests."], "structure": {"cell": {"a": 7.675, "b": 3.35, "c": 8.054, "beta": 114}, "sites": [["Cs", "2e", 0.2321, 0.25, 0.2722], ["Li", "2e", 0.0744, 0.25, 0.5968], ["Sn", "2e", 0.6804, 0.25, 0.1474], ["O", "2e", 0.1557, 0.25, 0.8629], ["O", "2e", 0.513, 0.25, 0.8685], ["O", "2e", 0.8158, 0.25, 0.4184]], "relaxed_in": "r²SCAN", "starting_structure": "a calculated one from the Alexandria database"}, "values": {"electron_mass_mₑ": 0.43, "electron_masses_by_direction_mₑ": {"along b": 0.36, "at 3° from the normal to the bc plane": 0.43, "at 3° from c": 0.54}, "electron_density_of_states_mass_mₑ": 0.43, "effective_density_of_conduction_states_at_300_K_per_cm3": 7e+18, "conduction_bottom_at": "Γ", "distance_to_the_next_conduction_band_eV": 1.61, "hole_mass_mₑ": 3.8, "hole_masses_by_direction_mₑ": {"at 3° from c": 2.3, "along b": 3.3, "at 3° from the normal to the bc plane": 27}, "hole_density_of_states_mass_mₑ": 8.5, "effective_density_of_valence_states_at_300_K_per_cm3": 6.2e+20, "valence_top_at": "near k = (0.04, 0.21, 0)", "distance_to_the_next_valence_band_eV": 0.08}, "ground_state": {"method": "r²SCAN", "program": "dft", "energy_above_hull_meV_per_atom": 48, "magnetic_order": "none"}, "run_times": {"this_property": ["r²SCAN single point with band energies, 5 runs (12 atoms, 63 k-points): from 5 s (bands at 320 k-points) to 23 s (bands at 300 k-points) on 16 vCPUs, summing to 62 s.", "r²SCAN single point with band energies (12 atoms, 63 k-points, bands at 1 k-point): 5 s on 4 vCPUs (Intel Xeon).", "BoltzTraP2, band interpolation and Boltzmann transport (12 atoms, 5 bands, 537 irreducible k-points): 12 s on 4 vCPUs (Intel Xeon).", "Together these used 18 vCPU-minutes."]}}